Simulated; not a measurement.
{"film": "amorphous In–Ga–Zn oxide (In:Ga:Zn = 5:1:6)", "defect": "none", "method": "Plane-wave PAW DFT in VASP 6.6.1, with the potentials In_d, Ga_d_GW, Zn, O and H, at 450 eV, in a periodic amorphous cell of about 72 metal atoms, made self-consistent at the one k-point (¼, ¼, ¼). Each run begins with a rough one in PBEsol, which in a charged cell gives a BRMIX warning, as it starts from neutral atoms. Every run is a single point at a structure that r²SCAN relaxed in our DFT code, in a cell that a learned potential had quenched. r²SCAN and LAK are meta-GGAs, and HSE06 is a screened hybrid. A quadrupole coupling, as NMR sees it, is C_Q = eQV_zz/h, where V_zz is the largest principal value in size of the electric field gradient at the nucleus, with the atoms at rest and no spin. η is that tensor's asymmetry, from 0 to 1, and near 1 the sign of C_Q means little. Q is 2.85783 for ²H, −25.58 for ¹⁷O, 772 for ¹¹⁵In, 107 for ⁷¹Ga and 122 for ⁶⁷Zn, in mb (Pyykkö, Mol. Phys. 116, 1328, 2018), the last good to 8%. The cores are frozen, so their polarisation is left out. Semicore r²SCAN frees the s and p shells under the metals' d shells, with their _sv_GW potentials at 520 eV. In, Ga and Zn count as bonded to O within 2.65, 2.35 and 2.5 Å, and to H within 2.45, 2.2 and 2.25, and H to O within 1.3.", "film's_making": "The film is modelled by 7 cubic, periodic and stoichiometric cells of 162 atoms, with no surface and no hydrogen of their own. A learned potential cooled each from a melt, at 10 K/ps from 1,900 to 700 K, at no pressure. 1 more of this film's cells was dropped for beginning to crystallise. r²SCAN relaxed the cells to zero pressure, though a cube keeps a shear stress of about 1 GPa, and aged them: it put a vacancy (neutral, and +2) or a proton at each O, or a hydride beside each metal atom, relaxed, undid that and relaxed again, and kept any form that was over 0.04 eV lower with no O–O or metal–metal bond. A wider search can still find lower ones. A sputtered or ALD film isn't made so, and its structure may differ.", "known_errors": "Against PySCF's r²SCAN with all electrons in 11 small molecules, the gradients at In, Ga and Zn were on average 10 to 12% too small with the usual potentials, and 2 to 4% with semicore ones, which free the next s and p shells. With either they were about 4% too small at O, and 3% too large at H. In four cells of amorphous InGaZnO₄, semicore potentials raised In's by 10%, Ga's by 9% and Zn's by 4%. No value here is corrected for that. In five defects' cells with the usual potentials, a cutoff of 600 eV or four k-points moved an element's in r²SCAN by under 1% on average. No larger cell was tried, and no second code has repeated a film.", "lab_check": "Against seven measured couplings of Zn, Ga and O in crystalline oxides and hydroxides, r²SCAN's median miss was 20%, which misses our bar of 15%, LAK's 20% and HSE06's 18%. r²SCAN's were 20 to 26% too small at three Ga, 43% at the one Zn, and up to 17% too large at three O. With semicore potentials, which we tried afterwards, its median miss was 18%. We found none at In or H, or in a film.", "series": "Quadrupole couplings: perfect cells of amorphous In–Ga–Zn oxide (In:Ga:Zn = 5:1:6)", "cell": {"name": "cell 1", "atoms": "In30 Ga6 Zn36 O90", "side_Å": 12.66, "film's_density_g/cm³": 6.14}, "¹¹⁵In": {"columns": "the atom (and its neighbours), its shortest and longest bonds in Å, C_Q in MHz in r²SCAN, LAK, HSE06 and semicore r²SCAN, and η in r²SCAN", "rows": ["0 (6 O) 2.17 2.38 -162 -162 -170 -184 0.58", "1 (6 O) 2.10 2.37 -151 -151 -161 -166 0.56", "2 (4 O) 2.03 2.08 293 288 308 328 0.74", "3 (5 O) 2.08 2.24 -159 -158 -169 -179 0.72", "4 (5 O) 2.09 2.20 369 364 389 405 0.28", "5 (6 O) 2.06 2.28 176 176 184 194 0.88", "6 (6 O) 2.07 2.30 198 196 206 208 0.41", "7 (6 O) 2.06 2.33 -179 -178 -186 -181 0.52", "8 (5 O) 2.08 2.22 206 202 216 238 0.52", "9 (5 O) 2.04 2.27 -113 -114 -123 -122 0.10", "10 (6 O) 2.09 2.32 185 183 196 205 0.36", "11 (6 O) 2.08 2.61 313 310 329 355 0.44", "12 (6 O) 2.13 2.27 69 70 74 80 0.44", "13 (6 O) 2.13 2.27 -93 -93 -96 -96 0.35", "14 (5 O) 2.06 2.22 -238 -236 -250 -257 0.54", "15 (6 O) 2.08 2.44 -204 -203 -218 -236 0.33", "16 (6 O) 2.09 2.60 222 221 233 238 0.71", "17 (5 O) 2.08 2.15 252 249 268 285 0.34", "18 (6 O) 2.10 2.25 87 86 91 -101 0.89", "19 (7 O) 2.13 2.56 241 239 254 267 0.25", "20 (5 O) 2.08 2.29 331 329 348 357 0.73", "21 (6 O) 2.12 2.52 -203 -203 -214 -216 0.82", "22 (5 O) 2.08 2.29 -184 -183 -193 -198 0.45", "23 (6 O) 2.10 2.55 -236 -234 -249 -247 0.57", "24 (5 O) 2.09 2.54 280 275 295 309 0.73", "25 (5 O) 2.07 2.23 211 207 226 244 0.98", "26 (5 O) 2.07 2.20 179 176 191 204 0.46", "27 (5 O) 2.10 2.24 322 319 338 350 0.47", "28 (5 O) 2.09 2.18 120 118 125 141 0.21", "29 (6 O) 2.15 2.32 105 106 113 126 0.06"], "mean_size_of_C_Q_MHz": {"all": {"r²SCAN": 203, "LAK": 201, "HSE06": 214, "semicore r²SCAN": 224}, "the 13 with 5 O": {"r²SCAN": 228, "LAK": 226, "HSE06": 241, "semicore r²SCAN": 253}, "the 15 with 6 O": {"r²SCAN": 172, "LAK": 171, "HSE06": 181, "semicore r²SCAN": 189}}}, "⁷¹Ga": {"columns": "the atom (and its neighbours), its shortest and longest bonds in Å, C_Q in MHz in r²SCAN, LAK, HSE06 and semicore r²SCAN, and η in r²SCAN", "rows": ["30 (4 O) 1.81 1.90 19.8 19.9 20.8 21.7 0.30", "31 (4 O) 1.81 1.87 -12.3 -12.4 -13.1 -13.6 0.91", "32 (4 O) 1.83 1.91 18.3 18.3 19.2 19.9 0.78", "33 (4 O) 1.82 1.89 -20.0 -20.2 -21.0 -21.9 0.25", "34 (4 O) 1.82 1.93 18.1 18.2 19.0 19.4 0.63", "35 (5 O) 1.84 2.12 -22.4 -22.6 -23.4 -24.1 0.67"], "mean_size_of_C_Q_MHz": {"all": {"r²SCAN": 18.5, "LAK": 18.6, "HSE06": 19.4, "semicore r²SCAN": 20.1}, "the 5 with 4 O": {"r²SCAN": 17.7, "LAK": 17.8, "HSE06": 18.6, "semicore r²SCAN": 19.3}}}, "⁶⁷Zn": {"columns": "the atom (and its neighbours), its shortest and longest bonds in Å, C_Q in MHz in r²SCAN, LAK, HSE06 and semicore r²SCAN, and η in r²SCAN", "rows": ["36 (5 O) 1.97 2.34 16.1 16.6 16.6 16.9 0.69", "37 (4 O) 1.95 2.00 -7.7 -7.8 -8.0 -8.4 0.73", "38 (3 O) 1.89 1.92 50.1 51.0 50.9 52.3 0.39", "39 (5 O) 1.95 2.34 -20.3 -20.7 -20.9 -20.9 0.31", "40 (5 O) 1.95 2.13 14.0 14.3 14.1 14.3 0.31", "41 (5 O) 1.95 2.47 -16.3 -16.7 -16.8 -17.1 0.90", "42 (4 O) 1.93 2.01 -11.0 -11.2 -11.4 -11.4 0.66", "43 (4 O) 1.95 2.09 21.9 22.2 22.0 23.2 0.36", "44 (4 O) 1.86 2.19 36.7 37.4 37.3 38.1 0.49", "45 (4 O) 1.93 2.02 -14.4 -14.6 -15.0 14.7 0.93", "46 (4 O) 1.91 2.22 27.2 27.7 27.7 28.0 0.19", "47 (4 O) 1.89 2.04 -23.3 -23.4 -24.5 -24.0 0.21", "48 (4 O) 1.91 2.18 -22.9 -23.3 -23.6 -24.6 0.95", "49 (4 O) 1.88 2.04 -19.8 -20.1 -20.6 -19.9 0.92", "50 (5 O) 1.94 2.25 13.1 13.5 13.5 13.3 0.47", "51 (4 O) 1.93 2.03 -14.0 -14.1 -14.4 -14.1 0.65", "52 (3 O) 1.88 1.93 51.1 52.2 51.5 53.4 0.09", "53 (4 O) 1.92 2.01 16.9 17.2 17.0 18.1 0.35", "54 (5 O) 1.96 2.40 -16.8 -17.2 -17.4 -17.5 0.84", "55 (4 O) 1.91 2.10 22.4 22.8 23.0 22.9 0.63", "56 (4 O) 1.95 2.00 12.4 12.4 12.7 13.5 0.67", "57 (5 O) 1.94 2.35 -25.2 -25.6 -26.1 -25.0 0.31", "58 (4 O) 1.97 2.05 12.7 13.1 12.9 13.2 0.88", "59 (4 O) 1.93 2.09 10.5 10.8 11.0 10.2 0.45", "60 (5 O) 1.96 2.27 -23.8 -24.3 -24.9 -25.0 0.97", "61 (5 O) 1.98 2.25 13.0 13.2 13.1 13.7 0.93", "62 (4 O) 1.97 2.06 32.3 32.9 32.5 34.8 0.43", "63 (4 O) 1.93 2.01 26.9 27.4 27.6 27.9 0.61", "64 (4 O) 1.88 2.05 22.4 22.8 -23.3 -24.2 0.99", "65 (4 O) 1.94 2.03 -13.4 -13.7 -14.0 -14.0 0.36", "66 (4 O) 1.94 2.00 -17.4 -17.7 -18.1 -18.5 0.91", "67 (5 O) 1.98 2.38 18.4 18.9 18.8 18.5 0.28", "68 (4 O) 1.97 2.05 -18.3 -18.7 -19.2 -19.6 0.74", "69 (4 O) 1.95 2.05 21.1 21.6 21.5 22.9 0.43", "70 (5 O) 1.94 2.33 -20.4 -20.8 -21.2 -20.3 0.35", "71 (4 O) 1.97 2.04 11.4 11.7 11.6 11.5 0.61"], "mean_size_of_C_Q_MHz": {"all": {"r²SCAN": 20.4, "LAK": 20.8, "HSE06": 21.0, "semicore r²SCAN": 21.3}, "the 23 with 4 O": {"r²SCAN": 19.0, "LAK": 19.3, "HSE06": 19.5, "semicore r²SCAN": 19.9}, "the 11 with 5 O": {"r²SCAN": 17.9, "LAK": 18.3, "HSE06": 18.5, "semicore r²SCAN": 18.4}}}, "¹⁷O": {"columns": "the atom (and its neighbours), its shortest and longest bonds in Å, C_Q in MHz in r²SCAN, LAK, HSE06 and semicore r²SCAN, and η in r²SCAN", "rows": ["72 (In2Zn2) 1.97 2.25 -2.20 -2.10 -2.30 -2.19 0.66", "73 (In4Zn) 1.97 2.55 -1.73 -1.64 -1.86 -1.73 0.26", "74 (In3Zn) 2.01 2.38 4.09 3.69 4.42 4.10 0.29", "75 (In2GaZn) 1.93 2.20 1.84 1.70 1.94 1.84 0.87", "76 (In2Ga) 1.86 2.22 3.64 3.30 3.92 3.65 0.32", "77 (In2Zn2) 1.96 2.21 -1.86 -1.76 -1.94 -1.84 0.15", "78 (In2Zn2) 1.95 2.27 1.19 1.20 1.16 1.18 0.36", "79 (In2Zn2) 1.98 2.47 -2.33 -2.22 2.45 -2.34 0.95", "80 (In3Zn) 1.94 2.29 2.03 2.00 2.05 2.02 0.56", "81 (In3Ga) 1.87 2.61 3.40 3.12 3.62 3.40 0.73", "82 (InZn3) 1.97 2.12 3.22 3.06 3.31 3.21 0.13", "83 (InZn2) 1.92 2.09 3.98 3.64 4.20 3.97 0.62", "84 (Zn4) 1.89 2.14 -2.80 -2.71 -2.83 -2.79 0.69", "85 (In2Zn2) 1.95 2.40 4.19 3.92 4.38 4.18 0.64", "86 (GaZn2) 1.81 1.93 4.87 -4.64 -5.03 4.88 1.00", "87 (In2Ga) 1.87 2.21 2.23 -2.08 2.34 2.24 0.96", "88 (In2Zn2) 1.99 2.29 -2.67 -2.52 -2.87 -2.67 0.46", "89 (In3Zn) 1.98 2.27 2.82 2.72 2.89 2.81 0.78", "90 (In2Zn) 1.95 2.07 3.85 3.52 4.10 3.85 0.48", "91 (In3Zn) 2.06 2.23 2.34 2.20 2.52 2.34 0.74", "92 (In2Zn2) 2.02 2.25 -2.23 -2.12 -2.36 -2.23 0.81", "93 (InZn2) 1.92 2.04 -2.35 -2.17 -2.53 -2.34 0.93", "94 (In2Zn2) 2.01 2.13 2.94 2.74 3.11 2.94 0.93", "95 (In3Zn) 2.00 2.27 1.75 1.70 1.77 1.75 0.54", "96 (In3Zn) 2.05 2.18 -1.75 -1.67 -1.87 -1.74 0.78", "97 (InZn3) 1.88 2.32 3.57 3.41 3.66 3.57 0.89", "98 (In2Zn2) 1.99 2.20 2.32 2.25 2.39 2.31 0.90", "99 (InZn3) 1.93 2.10 2.38 2.29 2.48 2.37 0.87", "100 (In2GaZn) 1.93 2.35 3.36 3.28 3.44 3.37 0.40", "101 (InZn3) 1.88 2.26 -2.28 -2.20 -2.30 -2.28 0.58", "102 (GaZn3) 1.86 2.27 2.74 2.56 2.86 2.73 0.49", "103 (In2Zn) 1.95 2.18 5.33 4.99 5.58 5.33 0.78", "104 (In2Zn) 1.86 2.08 3.20 2.80 3.44 3.21 0.54", "105 (InZn3) 1.91 2.19 1.40 1.30 1.48 1.38 0.29", "106 (In2Zn) 1.89 2.11 4.45 4.15 4.68 4.45 0.61", "107 (In3Ga) 1.82 2.52 -4.08 -3.95 -4.16 -4.08 0.30", "108 (In2Zn2) 1.92 2.25 -1.87 -1.77 1.96 -1.86 0.99", "109 (In2Zn2) 1.96 2.24 -1.50 -1.44 -1.60 -1.49 0.43", "110 (InZn3) 1.96 2.15 3.27 3.11 3.38 3.26 0.72", "111 (GaZn3) 1.86 2.09 -2.41 -2.31 -2.55 -2.44 0.53", "112 (In2Zn2) 2.06 2.14 -2.81 -2.66 -2.96 -2.79 0.04", "113 (Zn4) 1.95 2.03 -3.81 -3.70 -3.92 -3.78 0.38", "114 (InGaZn2) 1.82 2.32 -2.23 -2.12 -2.33 -2.25 0.35", "115 (InZn3) 2.01 2.17 2.10 1.96 2.18 2.08 0.57", "116 (In2Zn) 1.91 2.12 2.14 1.91 2.24 2.13 0.25", "117 (In2Zn2) 1.98 2.38 4.42 4.26 4.58 4.41 0.96", "118 (InGaZn) 1.83 2.04 5.39 5.06 5.59 5.39 0.27", "119 (In3Zn) 2.08 2.35 3.44 3.17 3.70 3.44 0.86", "120 (In2GaZn) 1.89 2.44 -2.92 -2.82 -3.02 -2.92 0.63", "121 (InZn3) 1.97 2.11 2.16 2.10 2.26 2.15 0.48", "122 (In2GaZn) 2.02 2.22 -2.16 -2.06 -2.26 -2.17 0.35", "123 (In4) 2.07 2.54 3.68 3.38 3.89 3.64 0.17", "124 (InGaZn) 1.85 2.18 3.67 3.37 3.90 3.67 0.92", "125 (In4) 2.06 2.29 2.67 2.38 2.91 2.66 0.41", "126 (InZn3) 1.93 2.19 -2.42 -2.37 -2.46 -2.41 0.57", "127 (InZn3) 1.96 2.10 4.15 3.95 4.26 4.13 0.70", "128 (InGaZn2) 1.83 2.24 -2.04 -1.97 -2.10 -2.04 0.55", "129 (In3Zn) 2.02 2.23 2.13 2.01 2.31 2.12 0.48", "130 (InZn3) 2.00 2.10 2.75 2.62 2.84 2.72 0.51", "131 (InGaZn2) 1.84 2.38 -3.66 -3.50 -3.79 -3.66 0.17", "132 (In4) 2.13 2.23 2.14 2.06 2.22 2.11 0.42", "133 (Zn4) 1.93 2.10 1.25 1.21 1.24 1.24 0.50", "134 (GaZn3) 1.83 2.14 -2.70 -2.61 -2.79 -2.72 0.70", "135 (Zn4) 1.91 2.34 4.56 4.21 4.79 4.57 0.60", "136 (In3Zn) 1.94 2.20 2.82 2.69 2.95 2.82 0.57", "137 (InZn3) 1.94 2.10 1.55 1.53 1.54 1.55 0.50", "138 (InGaZn) 1.81 2.19 4.95 4.48 5.23 4.96 0.13", "139 (In4) 2.13 2.56 4.19 3.86 4.47 4.19 0.13", "140 (In2Zn2) 1.88 2.20 2.00 1.99 2.04 2.00 0.94", "141 (In3Zn) 1.99 2.28 2.54 2.45 2.62 2.53 0.31", "142 (In2Zn) 1.94 2.20 3.43 3.16 -3.70 3.43 0.99", "143 (In3Zn) 2.06 2.27 -1.05 -0.89 -1.23 -1.04 0.44", "144 (In4) 2.11 2.32 -2.52 -2.42 -2.64 -2.49 0.57", "145 (In2Zn2) 2.01 2.22 1.94 1.87 2.00 1.93 0.06", "146 (In2Zn2) 1.93 2.25 2.18 1.99 2.32 2.19 0.36", "147 (InGaZn2) 1.91 2.22 1.92 1.85 2.03 1.92 0.71", "148 (In3Zn) 2.15 2.34 -2.10 -2.04 -2.17 -2.09 0.68", "149 (In2Zn2) 2.02 2.19 2.38 2.34 2.44 2.37 0.60", "150 (In3Zn) 2.03 2.29 3.41 3.33 3.46 3.39 0.68", "151 (In3Zn) 1.95 2.30 2.87 2.76 3.03 2.86 0.60", "152 (In3Zn) 2.00 2.24 -2.11 -1.94 -2.23 -2.08 0.79", "153 (InGaZn) 1.84 2.15 5.16 4.89 5.34 5.17 0.45", "154 (GaZn2) 1.83 1.98 -4.15 -3.94 -4.28 -4.15 0.78", "155 (In4) 2.10 2.60 3.53 3.22 3.74 3.52 0.23", "156 (In2Zn2) 2.01 2.17 2.82 2.69 2.96 2.82 0.13", "157 (GaZn3) 1.88 2.18 -3.24 -3.16 -3.35 -3.25 0.35", "158 (InZn3) 1.98 2.21 3.37 3.18 3.50 3.36 0.56", "159 (In2Ga) 1.85 2.25 4.66 4.32 4.92 4.67 0.62", "160 (InZn3) 1.95 2.13 -3.02 -2.88 -3.14 -3.01 0.76", "161 (InGa2Zn) 1.90 2.19 2.67 2.52 2.80 2.68 0.67"], "mean_size_of_C_Q_MHz": {"all": {"r²SCAN": 2.89, "LAK": 2.73, "HSE06": 3.03, "semicore r²SCAN": 2.89}, "the 17 with 3 metals": {"r²SCAN": 3.97, "LAK": 3.67, "HSE06": 4.18, "semicore r²SCAN": 3.97}, "the 72 with 4 metals": {"r²SCAN": 2.66, "LAK": 2.52, "HSE06": 2.77, "semicore r²SCAN": 2.65}}}, "run_times": ["r²SCAN ground state, with core levels and field gradients, in VASP (162 atoms): 756 s on 16 vCPUs (AMD EPYC).", "LAK ground state, with core levels and field gradients, in VASP (162 atoms): 500 s on 16 vCPUs (AMD EPYC).", "HSE06 ground state, with core levels and field gradients, in VASP (162 atoms): 3,027 s on 16 vCPUs (AMD EPYC).", "semicore r²SCAN ground state, with core levels and field gradients, in VASP (162 atoms): 3,317 s on 16 vCPUs (AMD EPYC)."]}